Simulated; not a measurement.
{"formula": "Sc4PtC2", "space_group": "Cmcm", "property": "Bader charges", "method": {"name": "r²SCAN, with Bader's analysis of the density", "program": "our DFT code", "known_error": "In our tests on over 100 crystals, our DFT code's and VASP's mean charges of an element differed by 0.01 e in the median, and by about 0.3 e at most, in perchlorates, where our DFT code's match a calculation with all the electrons."}, "notes": ["Sites are numbered by element in the order of the structure's list, and are given only where an element's atoms differ by 0.05 e or more.", "A Bader charge is not an oxidation state: in a salt it's usually smaller, and in an alloy it also counts how the atoms share the space.", "Our own script averages the atoms' charges, and gives any maximum of the density on a bond between two like atoms of a non-metal or metalloid to those atoms.", "Electrons between the atoms, as in an electride, count as an atom's unless the density has a maximum there.", "The values leave out spin–orbit coupling."], "caution": "The crystal's structure or ground state is in some doubt; see the notes after the results.", "structure": {"cell": {"a": 3.419, "b": 11.176, "c": 11.826}, "sites": [["Sc", "4a", 0, 0, 0], ["Sc", "4c", 0, 0.433, 0.25], ["Sc", "8f", 0, 0.2644, 0.604], ["Pt", "4c", 0, 0.1153, 0.25], ["C", "8f", 0, 0.366, 0.0633]], "relaxed_in": "r²SCAN", "starting_structure": "a calculated one from the Alexandria database"}, "values": {"mean_charges_e": {"Sc": 1.63, "Pt": -2.08, "C": -2.21}, "charges_of_unlike_sites_e": {"Sc1": 1.75, "Sc2": 1.52, "Sc3": 1.62}, "mean_basin_volumes_Å3": {"Sc": 11.0, "Pt": 31.6, "C": 18.7}}, "ground_state": {"method": "r²SCAN", "program": "our DFT code", "energy_above_hull_meV_per_atom": 69, "magnetic_order": "ferromagnetic", "kind_of_order_is_decided_in_this_method": false}, "notes_on_the_results": {"notes": ["The remaining notes are on the crystal's structure and ground state.", "The magnetic order is undecided, since the lowest states are too close to rank with confidence. DFT often gives a metal weak moments that the real one lacks, so this one's may not be real."]}, "run_times": {"this_property": ["Our DFT code, r²SCAN single point with Bader charges (14 atoms, 600 k-points, spin-polarised): 44 s on 16 vCPUs (AMD EPYC)."]}}